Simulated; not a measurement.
{"formula": "ZnBeSe2", "space_group": "R3m", "property": "band gap under pressure", "method": {"name": "r²SCAN, from cells of slightly less and more volume with the shape and atoms relaxed, at 0 K", "program": "dft", "known_error": "In our tests of r²SCAN on nine mostly stiff crystals without moments, the gap's dE/d ln V was on average 1.0 eV from the measured one and its dE/dP 7 meV per GPa, though a soft crystal's error per GPa can be many times that."}, "notes": ["The remaining notes are on the crystal's structure and ground state.", "The gap in r²SCAN is typically 20 to 30% too narrow, by our tests."], "caution": "Some of these results are doubtful; see the notes after them.", "structure": {"cell": {"a": 3.831, "c": 18.848}, "sites": [["Zn", "3a", 0, 0, 0], ["Be", "3a", 0, 0, 0.4991], ["Se", "3a", 0, 0, 0.1293], ["Se", "3a", 0, 0, 0.6169]], "relaxed_in": "r²SCAN", "starting_structure": "a calculated one from the Alexandria database"}, "values": {"gap_slope_with_pressure_meV_per_GPa": null, "gap_slope_with_log_volume_eV": null, "least_direct_gap_slope_with_log_volume_eV": -4.62, "hydrostatic_bulk_modulus_GPa": 70.9}, "ground_state": {"method": "r²SCAN", "program": "dft", "energy_above_hull_meV_per_atom": 42, "band_gap_eV": 2.89, "magnetic_order": "none"}, "notes_on_the_results": {"notes": ["With 2% less and more volume (steps of 0.02 in ln V), and the shape and atoms relaxed, the pressure changes by +1.48 and −1.36 GPa, which is a bulk modulus of 70.9 GPa. Each 1% of volume changes a by 0.35% and c by 0.29%.", "The r²SCAN gap changes by −51 meV when squeezed and by −92 meV when stretched. Those make no single slope, as the bottom of the conduction bands moves to another k-point when squeezed. The squeezed side alone gives a dE/d ln V of 2.57 eV and the stretched side −4.62, and neither counts as a result.", "The least direct gap changes by +93 meV when squeezed and by −92 meV when stretched, so its dE/d ln V is −4.62 eV and its dE/dP is 65.2 meV per GPa."]}, "run_times": {"this_property": ["r²SCAN relaxation in a fixed cell, 5 runs (4 atoms, 500 k-points): from 16 s (1 step) to 29 s (4 steps) on 4 vCPUs (Intel Xeon), summing to 1.8 min.", "r²SCAN single point with band energies, 3 runs (4 atoms, 108 k-points, bands at 35 k-points): 9 s each on 4 vCPUs (Intel Xeon), summing to 27 s.", "Together these used 8.8 vCPU-minutes."]}}